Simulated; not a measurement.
{"formula": "LaCu2Ge2", "space_group": "I4/mmm", "property": "electron–phonon coupling and superconductivity", "method": {"name": "Harmonic phonons and their coupling to the electrons by linear response in r²SCAN, without spin–orbit coupling, and then the isotropic Eliashberg equations, with an assumed μ* of 0.13, the conventional value (arXiv:cond-mat/9604124), which we take at the phonons' root mean square energy", "program": "dft", "known_error": "In our tests on 39 superconductors it gave 0.3 to 5.5 times the measured transition temperature, and typically 1.3 times, on 20 its λ was typically 1.5 times the value inferred from experiment, and a few metals that hardly superconduct, or don't, got transitions of up to 12 K."}, "notes": ["The mesh of phonons stands for a supercell 12 Å wide. The electrons' smearing of 0.4 eV, with which the phonons were calculated, can hide a weak charge-density wave. For the sums over the Fermi surface, the phonons and their coupling were interpolated onto a much denser mesh.", "A transition temperature of zero means that none was found down to 0.1 K."], "caution": "The crystal's structure or ground state is in some doubt; see the notes after the results.", "values": {"electron_phonon_coupling_lambda": 0.34, "lambda_by_the_element_that_moves": {"La": 0.07, "Cu": 0.14, "Ge": 0.13}, "three_lowest_branches_share_of_lambda_percent": 41, "most_strongly_coupled_share_of_the_zone_that_gives_half_of_lambda_percent": 36, "superconducting_temperature_K": 0.0, "superconducting_temperature_at_other_mu_star_K": {"0.10": 0.16, "0.16": 0}, "superconducting_temperature_anisotropic_K": 0.0, "sommerfeld_coefficient_with_phonon_enhancement_mJ_per_K2_per_mol_of_formula_units": 4.5, "states_of_both_spins_at_fermi_level_per_eV_per_atom": 0.28, "plasma_energy_eV": 5.1, "root_mean_square_fermi_speed_1e6_m_per_s": 0.79, "coupling_weighted_logarithmic_mean_phonon_energy_meV": 13, "coupling_weighted_root_mean_square_phonon_energy_meV": 16, "lambda_times_mean_square_phonon_energy_meV2": 87, "phonon_energy_below_which_half_of_lambda_lies_meV": 13, "highest_phonon_energy_meV": 29}, "structure": {"cell": {"a": 4.224, "c": 10.136}, "sites": [["La", "2a", 0, 0, 0], ["Cu", "4d", 0, 0.5, 0.25], ["Ge", "4e", 0, 0, 0.3743]], "relaxed_in": "r²SCAN", "starting_structure": "a calculated one from the Materials Project"}, "ground_state": {"method": "r²SCAN", "program": "dft", "energy_above_hull_meV_per_atom": 0, "magnetic_order": "none"}, "notes_on_the_results": {"notes": ["With an eighth of the points on the mesh for the Fermi surface, λ comes out within 1%. The full mesh's density of states is within 3% of the converged one. The phonons' own mesh wasn't refined. At q = (0.5, 0, 0.5) in the reciprocal axes of the cell that is given, where a distortion would double the primitive cell, the phonons are merely interpolated, so an instability there could be missed.", "The remaining notes are on the crystal's structure and ground state.", "Learned potentials relaxed some other structures of this formula and put them higher, and DFT didn't calculate them, so one may still be lower."]}, "run_times": {"this_property": ["r²SCAN single point, 2 runs (5 atoms): 5 s (128 k-points) and 13 s (972 k-points) on 4 vCPUs (AMD EPYC).", "r²SCAN relaxation (5 atoms, 400 k-points, 4 steps): 11 s on 4 vCPUs (AMD EPYC).", "r²SCAN DFPT electron–phonon coupling with its ground state, Boltzmann resistivity and Eliashberg equations (5 atoms, 432 k-points, 16-point q-mesh, 8,192-point fine k- and q-mesh): 61 min on 16 vCPUs (AMD EPYC).", "Together these used 16 vCPU-hours."]}}